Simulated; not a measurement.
{"material": "amorphous Be₀.₇Ga₀.₃O₁.₁₅ on GaN", "family": "amorphous insulators on GaN and silicon carbide", "design": {"channel": "GaN", "host": "Be", "guest": "Ga", "share": 0.3, "nitrogen": 0}, "what": "one periodic stack of amorphous Be₀.₇Ga₀.₃O₁.₁₅ and GaN(0001), with two interfaces", "formula": "Be47Ga140H18N120O86", "method": "Quenched from the melt with the learned potential PET-MAD, and partly relaxed in r²SCAN with the channel's inner planes held. The barriers use this stack's line-up, HSE06 edges for the channel, and dielectric-dependent PBE0 edges for the vibrating glass. The channel is two mirrored halves, whose backs are capped with hydrogen and face each other across a gap.", "check_against_measurements": {"summary": "Barriers for holes were compared with 18 photoemission values from three groups, mostly of simple oxides on GaN. A change of insulator within one group's values was 0.63 eV off, against 1.03 eV for predicting no change, but among the metal oxides alone it was hardly better than predicting no change. Barriers for electrons failed the same check (1.6 eV off, no better than no change), and oxynitrides, the interface's own dipole and the other properties are unchecked.", "properties": {"barrier for holes": {"bar": "missed, with an error in a change of 0.63 eV, where 0.5 was allowed and predicting no change gives 1.03", "least_change_taken_as_resolved": "0.65 eV"}}, "failed": {"barrier for electrons": "an error in a change of 1.63 eV, against a bar of 0.50 and 1.60 for predicting no change"}}, "known_limit": "Against 12 measured cases on GaN and SiC, ten of this method's conduction edges were within about 0.8 eV, as often high as low. MgO's was about 3 eV too low, and that of an oxide of Al and Ti 1.5 eV too high. So a change in the barrier for electrons between insulators was no better than predicting none.", "caveats": ["By our own rule, a cell is partly crystallised if its cations' strongest Bragg peak is over half a perfect crystal's. Glassy ones have 0.15 to 0.4 of it, and some lie between.", "The hybrid's gaps of these glasses can miss those of real films by about 2 eV either way. Silica's is 9.9 eV against a measured 8.9 (Afanas'ev and Stesmans, 2000), and MgO's barriers on GaN are 2.3 eV for holes and 0.1 for electrons, against a measured 1.2 and 2.8 (Supardan and colleagues, 2019)."], "quench_ps": 13.8, "partly_crystallised": false, "strongest_bragg_peak_of_the_cations": 0.203, "barriers_ev": {"electrons": 2.147, "holes": 1.178}, "r2scan_gap_at_one_k_point_ev": 1.972, "largest_force_left_ev_angstrom": 0.081, "structure_from_learned_potential": {"lattice_angstrom": [[9.567, 5.524, 0.0], [-9.567, 5.524, 0.0], [0.0, 0.0, 45.484]], "sites_fractional": [["Ga", 0.9979, 0.4948, 0.6173], ["Ga", 0.1603, 0.8286, 0.617], ["Ga", 0.9994, 0.9977, 0.6135], ["Ga", 0.1727, 0.3338, 0.6152], ["Ga", 0.3321, 0.6685, 0.6183], ["Ga", 0.3351, 0.1662, 0.6144], ["Ga", 0.4972, 0.4948, 0.6152], ["Ga", 0.6582, 0.8272, 0.6173], ["Ga", 0.4986, 0.9943, 0.6139], ["Ga", 0.6692, 0.3295, 0.6177], ["Ga", 0.8256, 0.6636, 0.6161], ["Ga", 0.8367, 0.1659, 0.6175], ["N", 0.163, 0.6633, 0.6035], ["N", 0.3282, 0.994, 0.6027], ["N", 0.1672, 0.1639, 0.6009], ["N", 0.334, 0.5038, 0.6027], ["N", 0.4961, 0.8284, 0.6015], ["N", 0.5056, 0.3327, 0.6015], ["N", 0.6616, 0.6641, 0.602], ["N", 0.8281, 0.9952, 0.6036], ["N", 0.6692, 0.1638, 0.6024], ["N", 0.8322, 0.4987, 0.6039], ["N", 0.9954, 0.8285, 0.6022], ["N", 0.0029, 0.332, 0.6025], ["Ga", 0.1665, 0.6661, 0.5603], ["Ga", 0.3322, 0.9988, 0.5595], ["Ga", 0.167, 0.1667, 0.5587], ["Ga", 0.3336, 0.5013, 0.5597], ["Ga", 0.4994, 0.8319, 0.5592], ["Ga", 0.5017, 0.3338, 0.5592], ["Ga", 0.666, 0.6667, 0.5595], ["Ga", 0.8316, 0.9994, 0.56], ["Ga", 0.6676, 0.1669, 0.5597], ["Ga", 0.8331, 0.4996, 0.5602], ["Ga", 0.9997, 0.8322, 0.5593], ["Ga", 0.0003, 0.3333, 0.5598], ["N", 0.0, 0.5, 0.5457], ["N", 0.1667, 0.8333, 0.5457], ["N", 0.0, 0.0, 0.5457], ["N", 0.1667, 0.3333, 0.5457], ["N", 0.3333, 0.6667, 0.5457], ["N", 0.3333, 0.1667, 0.5457], ["N", 0.5, 0.5, 0.5457], ["N", 0.6667, 0.8333, 0.5457], ["N", 0.5, 0.0, 0.5457], ["N", 0.6667, 0.3333, 0.5457], ["N", 0.8333, 0.6667, 0.5457], ["N", 0.8333, 0.1667, 0.5457], ["Ga", 0.0, 0.5, 0.5027], ["Ga", 0.1667, 0.8333, 0.5027], ["Ga", 0.0, 0.0, 0.5027], ["Ga", 0.1667, 0.3333, 0.5027], ["Ga", 0.3333, 0.6667, 0.5027], ["Ga", 0.3333, 0.1667, 0.5027], ["Ga", 0.5, 0.5, 0.5027], ["Ga", 0.6667, 0.8333, 0.5027], ["Ga", 0.5, 0.0, 0.5027], ["Ga", 0.6667, 0.3333, 0.5027], ["Ga", 0.8333, 0.6667, 0.5027], ["Ga", 0.8333, 0.1667, 0.5027], ["N", 0.1667, 0.6667, 0.4886], ["N", 0.3333, 1.0, 0.4886], ["N", 0.1667, 0.1667, 0.4886], ["N", 0.3333, 0.5, 0.4886], ["N", 0.5, 0.8333, 0.4886], ["N", 0.5, 0.3333, 0.4886], ["N", 0.6667, 0.6667, 0.4886], ["N", 0.8333, 1.0, 0.4886], ["N", 0.6667, 0.1667, 0.4886], ["N", 0.8333, 0.5, 0.4886], ["N", 0.0, 0.8333, 0.4886], ["N", 1.0, 0.3333, 0.4886], ["Ga", 0.1667, 0.6667, 0.4456], ["Ga", 0.3333, 1.0, 0.4456], ["Ga", 0.1667, 0.1667, 0.4456], ["Ga", 0.3333, 0.5, 0.4456], ["Ga", 0.5, 0.8333, 0.4456], ["Ga", 0.5, 0.3333, 0.4456], ["Ga", 0.6667, 0.6667, 0.4456], ["Ga", 0.8333, 1.0, 0.4456], ["Ga", 0.6667, 0.1667, 0.4456], ["Ga", 0.8333, 0.5, 0.4456], ["Ga", 0.0, 0.8333, 0.4456], ["Ga", 1.0, 0.3333, 0.4456], ["N", 0.0, 0.5, 0.4315], ["N", 0.1667, 0.8333, 0.4315], ["N", 0.0, 0.0, 0.4315], ["N", 0.1667, 0.3333, 0.4315], ["N", 0.3333, 0.6667, 0.4315], ["N", 0.3333, 0.1667, 0.4315], ["N", 0.5, 0.5, 0.4315], ["N", 0.6667, 0.8333, 0.4315], ["N", 0.5, 0.0, 0.4315], ["N", 0.6667, 0.3333, 0.4315], ["N", 0.8333, 0.6667, 0.4315], ["N", 0.8333, 0.1667, 0.4315], ["Ga", 0.0, 0.5, 0.3885], ["Ga", 0.1667, 0.8333, 0.3885], ["Ga", 0.0, 0.0, 0.3885], ["Ga", 0.1667, 0.3333, 0.3885], ["Ga", 0.3333, 0.6667, 0.3885], ["Ga", 0.3333, 0.1667, 0.3885], ["Ga", 0.5, 0.5, 0.3885], ["Ga", 0.6667, 0.8333, 0.3885], ["Ga", 0.5, 0.0, 0.3885], ["Ga", 0.6667, 0.3333, 0.3885], ["Ga", 0.8333, 0.6667, 0.3885], ["Ga", 0.8333, 0.1667, 0.3885], ["N", 0.1667, 0.6667, 0.3744], ["N", 0.3333, 1.0, 0.3744], ["N", 0.1667, 0.1667, 0.3744], ["N", 0.3333, 0.5, 0.3744], ["N", 0.5, 0.8333, 0.3744], ["N", 0.5, 0.3333, 0.3744], ["N", 0.6667, 0.6667, 0.3744], ["N", 0.8333, 1.0, 0.3744], ["N", 0.6667, 0.1667, 0.3744], ["N", 0.8333, 0.5, 0.3744], ["N", 0.0, 0.8333, 0.3744], ["N", 1.0, 0.3333, 0.3744], ["H", 0.3333, 1.0, 0.352], ["H", 0.1667, 0.1667, 0.352], ["H", 0.3333, 0.5, 0.352], ["H", 0.5, 0.8333, 0.352], ["H", 0.6667, 0.6667, 0.352], ["H", 0.6667, 0.1667, 0.352], ["H", 0.8333, 0.5, 0.352], ["H", 0.0, 0.8333, 0.352], ["H", 1.0, 0.3333, 0.352], ["Ga", 0.0012, 0.5026, 0.0023], ["Ga", 0.164, 0.8304, 0.0005], ["Ga", 0.9976, 0.9974, 0.9995], ["Ga", 0.171, 0.3353, 0.0009], ["Ga", 0.3291, 0.6689, 0.0038], ["Ga", 0.3318, 0.1652, 0.9962], ["Ga", 0.497, 0.5111, 0.9979], ["Ga", 0.6704, 0.8341, 0.0029], ["Ga", 0.5052, 0.0013, 0.9978], ["Ga", 0.6659, 0.3357, 0.9993], ["Ga", 0.8303, 0.663, 0.0012], ["Ga", 0.8386, 0.1656, 0.003], ["N", 0.1639, 0.6686, 0.0165], ["N", 0.3358, 0.0008, 0.0116], ["N", 0.1658, 0.1636, 0.0129], ["N", 0.333, 0.5038, 0.0156], ["N", 0.5012, 0.8355, 0.0144], ["N", 0.4957, 0.3372, 0.0112], ["N", 0.6655, 0.6643, 0.0148], ["N", 0.836, 0.9993, 0.0161], ["N", 0.6677, 0.168, 0.0129], ["N", 0.8321, 0.4982, 0.0149], ["N", 0.9981, 0.8322, 0.0141], ["N", 0.0043, 0.336, 0.015], ["Ga", 0.166, 0.667, 0.0584], ["Ga", 0.334, 0.0007, 0.0559], ["Ga", 0.1667, 0.1658, 0.0563], ["Ga", 0.3339, 0.5002, 0.0577], ["Ga", 0.5004, 0.8344, 0.0574], ["Ga", 0.4987, 0.3341, 0.0556], ["Ga", 0.666, 0.6654, 0.0574], ["Ga", 0.8344, 0.9998, 0.0582], ["Ga", 0.6662, 0.1668, 0.0567], ["Ga", 0.833, 0.4996, 0.0575], ["Ga", 0.9997, 0.8334, 0.057], ["Ga", 0.0014, 0.3341, 0.0576], ["N", 0.0, 0.5, 0.0712], ["N", 0.1667, 0.8333, 0.0712], ["N", 0.0, 0.0, 0.0712], ["N", 0.1667, 0.3333, 0.0712], ["N", 0.3333, 0.6667, 0.0712], ["N", 0.3333, 0.1667, 0.0712], ["N", 0.5, 0.5, 0.0712], ["N", 0.6667, 0.8333, 0.0712], ["N", 0.5, 0.0, 0.0712], ["N", 0.6667, 0.3333, 0.0712], ["N", 0.8333, 0.6667, 0.0712], ["N", 0.8333, 0.1667, 0.0712], ["Ga", 0.0, 0.5, 0.1142], ["Ga", 0.1667, 0.8333, 0.1142], ["Ga", 0.0, 0.0, 0.1142], ["Ga", 0.1667, 0.3333, 0.1142], ["Ga", 0.3333, 0.6667, 0.1142], ["Ga", 0.3333, 0.1667, 0.1142], ["Ga", 0.5, 0.5, 0.1142], ["Ga", 0.6667, 0.8333, 0.1142], ["Ga", 0.5, 0.0, 0.1142], ["Ga", 0.6667, 0.3333, 0.1142], ["Ga", 0.8333, 0.6667, 0.1142], ["Ga", 0.8333, 0.1667, 0.1142], ["N", 0.1667, 0.6667, 0.1283], ["N", 0.3333, 1.0, 0.1283], ["N", 0.1667, 0.1667, 0.1283], ["N", 0.3333, 0.5, 0.1283], ["N", 0.5, 0.8333, 0.1283], ["N", 0.5, 0.3333, 0.1283], ["N", 0.6667, 0.6667, 0.1283], ["N", 0.8333, 1.0, 0.1283], ["N", 0.6667, 0.1667, 0.1283], ["N", 0.8333, 0.5, 0.1283], ["N", 0.0, 0.8333, 0.1283], ["N", 1.0, 0.3333, 0.1283], ["Ga", 0.1667, 0.6667, 0.1713], ["Ga", 0.3333, 1.0, 0.1713], ["Ga", 0.1667, 0.1667, 0.1713], ["Ga", 0.3333, 0.5, 0.1713], ["Ga", 0.5, 0.8333, 0.1713], ["Ga", 0.5, 0.3333, 0.1713], ["Ga", 0.6667, 0.6667, 0.1713], ["Ga", 0.8333, 1.0, 0.1713], ["Ga", 0.6667, 0.1667, 0.1713], ["Ga", 0.8333, 0.5, 0.1713], ["Ga", 0.0, 0.8333, 0.1713], ["Ga", 1.0, 0.3333, 0.1713], ["N", 0.0, 0.5, 0.1854], ["N", 0.1667, 0.8333, 0.1854], ["N", 0.0, 0.0, 0.1854], ["N", 0.1667, 0.3333, 0.1854], ["N", 0.3333, 0.6667, 0.1854], ["N", 0.3333, 0.1667, 0.1854], ["N", 0.5, 0.5, 0.1854], ["N", 0.6667, 0.8333, 0.1854], ["N", 0.5, 0.0, 0.1854], ["N", 0.6667, 0.3333, 0.1854], ["N", 0.8333, 0.6667, 0.1854], ["N", 0.8333, 0.1667, 0.1854], ["Ga", 0.0, 0.5, 0.2284], ["Ga", 0.1667, 0.8333, 0.2284], ["Ga", 0.0, 0.0, 0.2284], ["Ga", 0.1667, 0.3333, 0.2284], ["Ga", 0.3333, 0.6667, 0.2284], ["Ga", 0.3333, 0.1667, 0.2284], ["Ga", 0.5, 0.5, 0.2284], ["Ga", 0.6667, 0.8333, 0.2284], ["Ga", 0.5, 0.0, 0.2284], ["Ga", 0.6667, 0.3333, 0.2284], ["Ga", 0.8333, 0.6667, 0.2284], ["Ga", 0.8333, 0.1667, 0.2284], ["N", 0.1667, 0.6667, 0.2425], ["N", 0.3333, 1.0, 0.2425], ["N", 0.1667, 0.1667, 0.2425], ["N", 0.3333, 0.5, 0.2425], ["N", 0.5, 0.8333, 0.2425], ["N", 0.5, 0.3333, 0.2425], ["N", 0.6667, 0.6667, 0.2425], ["N", 0.8333, 1.0, 0.2425], ["N", 0.6667, 0.1667, 0.2425], ["N", 0.8333, 0.5, 0.2425], ["N", 0.0, 0.8333, 0.2425], ["N", 1.0, 0.3333, 0.2425], ["H", 0.3333, 1.0, 0.2649], ["H", 0.1667, 0.1667, 0.2649], ["H", 0.3333, 0.5, 0.2649], ["H", 0.5, 0.8333, 0.2649], ["H", 0.6667, 0.6667, 0.2649], ["H", 0.6667, 0.1667, 0.2649], ["H", 0.8333, 0.5, 0.2649], ["H", 0.0, 0.8333, 0.2649], ["H", 1.0, 0.3333, 0.2649], ["Be", 0.8826, 0.2911, 0.8939], ["Be", 0.1469, 0.525, 0.8993], ["O", 0.4291, 0.111, 0.7056], ["O", 0.9684, 0.018, 0.8246], ["O", 0.823, 0.6515, 0.9599], ["O", 0.6447, 0.9269, 0.8404], ["O", 0.0749, 0.8162, 0.7515], ["Be", 0.304, 0.4113, 0.8994], ["O", 0.1063, 0.4012, 0.7342], ["Ga", 0.6188, 0.6445, 0.6734], ["Ga", 0.5056, 0.1458, 0.668], ["O", 0.256, 0.9757, 0.9047], ["Be", 0.6364, 0.8016, 0.7896], ["O", 0.0184, 0.3859, 0.91], ["O", 0.4888, 0.4796, 0.6559], ["Be", 0.5305, 0.8885, 0.864], ["Be", 0.8333, 0.989, 0.9498], ["O", 0.9925, 0.4834, 0.6586], ["O", 0.76, 0.2353, 0.9199], ["Be", 0.1192, 0.772, 0.8289], ["Be", 0.8598, 0.0254, 0.764], ["Be", 0.4386, 0.4481, 0.8422], ["O", 0.8424, 0.6252, 0.8598], ["O", 0.1874, 0.0985, 0.8608], ["O", 0.5024, 0.1887, 0.9117], ["Be", 0.1667, 0.7518, 0.744], ["Be", 0.8676, 0.9879, 0.8921], ["O", 0.811, 0.0328, 0.7295], ["O", 0.1098, 0.7947, 0.658], ["O", 0.3772, 0.4646, 0.8716], ["O", 0.1379, 0.6557, 0.7131], ["Be", 0.2455, 0.3824, 0.8183], ["Be", 0.6152, 0.5216, 0.7427], ["Be", 0.0524, 0.1399, 0.8479], ["O", 0.4886, 0.9593, 0.7999], ["Ga", 0.7904, 0.8939, 0.8371], ["O", 0.176, 0.8173, 0.8614], ["O", 0.7074, 0.4593, 0.9127], ["Be", 0.7555, 0.243, 0.8468], ["O", 0.7266, 0.1758, 0.8158], ["Be", 0.6895, 0.3607, 0.7882], ["O", 0.7828, 0.9965, 0.9178], ["Ga", 0.4384, 0.9679, 0.7254], ["O", 0.9689, 0.2069, 0.7694], ["O", 0.6565, 0.2766, 0.8634], ["Be", 0.7456, 0.5077, 0.9444], ["O", 0.9694, 0.9643, 0.9582], ["Be", 0.322, 0.5229, 0.9493], ["O", 0.8021, 0.6908, 0.6562], ["O", 0.3789, 0.196, 0.6536], ["O", 0.9224, 0.8329, 0.7097], ["O", 0.1662, 0.535, 0.8633], ["O", 0.8833, 0.1588, 0.964], ["O", 0.4965, 0.7856, 0.9242], ["Be", 0.4206, 0.8197, 0.9485], ["Be", 0.5239, 0.1437, 0.8782], ["O", 0.0707, 0.1778, 0.7083], ["O", 0.6885, 0.2931, 0.6581], ["O", 0.3952, 0.7368, 0.8688], ["Be", 0.663, 0.9937, 0.7227], ["Be", 0.1506, 0.6602, 0.9479], ["O", 0.5241, 0.2507, 0.7887], ["O", 0.244, 0.2608, 0.911], ["O", 0.8925, 0.2901, 0.8617], ["Be", 0.8533, 0.3227, 0.6716], ["O", 0.292, 0.5317, 0.9153], ["O", 0.8221, 0.8471, 0.8749], ["O", 0.3285, 0.8408, 0.7527], ["O", 0.3017, 0.6787, 0.9631], ["Ga", 0.9308, 0.6511, 0.7742], ["Ga", 0.1476, 0.5575, 0.7969], ["O", 0.9968, 0.1171, 0.8817], ["Ga", 0.6993, 0.2787, 0.7325], ["O", 0.2274, 0.3622, 0.9618], ["O", 0.0071, 1.0, 0.6547], ["Be", 0.6494, 0.0099, 0.8096], ["Be", 0.4188, 0.5714, 0.788], ["Be", 0.2514, 0.2523, 0.9441], ["O", 0.695, 0.8515, 0.9631], ["Be", 0.5731, 0.7325, 0.9463], ["O", 0.8872, 0.1981, 0.6577], ["Ga", 0.8791, 0.2748, 0.7923], ["O", 0.2391, 0.2568, 0.7558], ["O", 0.0044, 0.7727, 0.8088], ["Be", 0.0003, 0.889, 0.7397], ["Ga", 0.4308, 0.079, 0.8092], ["O", 0.4807, 0.7304, 0.7799], ["O", 0.4979, 0.9853, 0.6544], ["O", 0.31, 0.1576, 0.9553], ["O", 0.3501, 0.3042, 0.7022], ["Ga", 0.0547, 0.9579, 0.7975], ["O", 0.2318, 0.4536, 0.7855], ["Be", 0.2227, 0.2534, 0.7216], ["Be", 0.4903, 0.8426, 0.6707], ["O", 0.2181, 0.7143, 0.819], ["O", 0.9633, 0.961, 0.7639], ["Ga", 0.6932, 0.4519, 0.8734], ["Ga", 0.1442, 0.651, 0.6736], ["O", 0.6819, 0.3613, 0.9597], ["O", 0.4842, 0.5814, 0.9598], ["O", 0.6374, 0.6278, 0.7121], ["Be", 0.888, 0.7526, 0.8805], ["Ga", 0.9707, 0.832, 0.672], ["Be", 0.2552, 0.9954, 0.8699], ["O", 0.1255, 0.7864, 0.9608], ["Ga", 0.7419, 0.608, 0.825], ["O", 0.0175, 0.5016, 0.9616], ["Be", 0.3547, 0.1018, 0.9245], ["O", 0.7867, 0.6237, 0.7492], ["O", 0.3894, 0.5463, 0.8241], ["O", 0.0733, 0.5968, 0.7639], ["O", 0.5283, 0.8903, 0.704], ["O", 0.5078, 0.9777, 0.9562], ["O", 0.9936, 0.425, 0.8152], ["O", 0.1136, 0.2952, 0.8368], ["O", 0.5493, 0.0098, 0.8843], ["O", 0.2469, 0.0519, 0.8049], ["O", 0.3226, 0.7045, 0.6586], ["O", 0.5877, 0.4747, 0.8448], ["Be", 0.0406, 0.382, 0.8464], ["Ga", 0.943, 0.2241, 0.7261], ["Be", 0.3555, 0.3263, 0.6679], ["Be", 0.4512, 0.262, 0.7142], ["O", 0.7856, 0.5109, 0.7995], ["Be", 0.3452, 0.5736, 0.8561], ["Ga", 0.3971, 0.3148, 0.7805], ["O", 0.2041, 0.3091, 0.6543], ["Ga", 0.9823, 0.8106, 0.9445], ["O", 0.6001, 0.7905, 0.6568], ["Be", 0.2921, 0.1558, 0.8351], ["Be", 0.0941, 0.5304, 0.7339], ["Ga", 0.9305, 0.3239, 0.9448], ["Be", 0.646, 0.298, 0.9256], ["Be", 0.1531, 0.8086, 0.8985], ["O", 0.8425, 0.3037, 0.7067], ["Ga", 0.0365, 0.1708, 0.6696], ["Be", 0.7898, 0.704, 0.722], ["O", 0.1929, 0.6882, 0.9126], ["O", 0.5034, 0.5002, 0.7698], ["O", 0.5883, 0.3611, 0.73], ["Ga", 0.6332, 0.0298, 0.9203], ["O", 0.7147, 0.7455, 0.8106], ["O", 0.6145, 0.089, 0.7395], ["O", 0.3397, 0.3056, 0.82], ["Be", 0.3646, 0.6952, 0.904], ["Be", 0.2393, 0.7028, 0.8546], ["O", 0.7913, 0.3407, 0.7671], ["Be", 0.1465, 0.1519, 0.8887], ["O", 0.9916, 0.7776, 0.9058], ["Be", 0.4233, 0.8334, 0.7787], ["Be", 0.1457, 0.3337, 0.7622], ["O", 0.4016, 0.0967, 0.85], ["O", 0.7289, 0.9616, 0.7861]]}, "structure_after_r2scan": {"lattice_angstrom": [[9.567, 5.524, 0.0], [-9.567, 5.524, 0.0], [0.0, 0.0, 45.484]], "sites_fractional": [["Ga", 0.999, 0.4951, 0.6176], ["Ga", 0.1608, 0.8285, 0.6174], ["Ga", 0.0003, 0.9978, 0.614], ["Ga", 0.1733, 0.3338, 0.6157], ["Ga", 0.333, 0.669, 0.6185], ["Ga", 0.3359, 0.1664, 0.6149], ["Ga", 0.4983, 0.4951, 0.6156], ["Ga", 0.6591, 0.8273, 0.6176], ["Ga", 0.4998, 0.9947, 0.6144], ["Ga", 0.6701, 0.3296, 0.6181], ["Ga", 0.8265, 0.6639, 0.6165], ["Ga", 0.8376, 0.1661, 0.6179], ["N", 0.1638, 0.6638, 0.6035], ["N", 0.329, 0.9941, 0.6029], ["N", 0.1681, 0.164, 0.6011], ["N", 0.3347, 0.5038, 0.6029], ["N", 0.4971, 0.8289, 0.6016], ["N", 0.5063, 0.3329, 0.6017], ["N", 0.6626, 0.6643, 0.6021], ["N", 0.8291, 0.9954, 0.6037], ["N", 0.6702, 0.1641, 0.6025], ["N", 0.8331, 0.4989, 0.604], ["N", 0.9963, 0.8286, 0.6023], ["N", 0.0037, 0.3323, 0.6026], ["Ga", 0.1665, 0.6661, 0.5604], ["Ga", 0.3322, 0.9988, 0.5598], ["Ga", 0.1672, 0.1668, 0.559], ["Ga", 0.3336, 0.5013, 0.56], ["Ga", 0.4994, 0.832, 0.5594], ["Ga", 0.5018, 0.3338, 0.5594], ["Ga", 0.666, 0.6667, 0.5597], ["Ga", 0.8316, 0.9995, 0.5602], ["Ga", 0.6677, 0.1669, 0.5599], ["Ga", 0.8331, 0.4996, 0.5604], ["Ga", 0.9997, 0.8323, 0.5595], ["Ga", 0.0005, 0.3334, 0.5599], ["N", 0.0, 0.5, 0.5457], ["N", 0.1667, 0.8333, 0.5457], ["N", 0.0, 0.0, 0.5457], ["N", 0.1667, 0.3333, 0.5457], ["N", 0.3333, 0.6667, 0.5457], ["N", 0.3333, 0.1667, 0.5457], ["N", 0.5, 0.5, 0.5457], ["N", 0.6667, 0.8333, 0.5457], ["N", 0.5, 0.0, 0.5457], ["N", 0.6667, 0.3333, 0.5457], ["N", 0.8333, 0.6667, 0.5457], ["N", 0.8333, 0.1667, 0.5457], ["Ga", 0.0, 0.5, 0.5027], ["Ga", 0.1667, 0.8333, 0.5027], ["Ga", 0.0, 0.0, 0.5027], ["Ga", 0.1667, 0.3333, 0.5027], ["Ga", 0.3333, 0.6667, 0.5027], ["Ga", 0.3333, 0.1667, 0.5027], ["Ga", 0.5, 0.5, 0.5027], ["Ga", 0.6667, 0.8333, 0.5027], ["Ga", 0.5, 0.0, 0.5027], ["Ga", 0.6667, 0.3333, 0.5027], ["Ga", 0.8333, 0.6667, 0.5027], ["Ga", 0.8333, 0.1667, 0.5027], ["N", 0.1667, 0.6667, 0.4886], ["N", 0.3333, 1.0, 0.4886], ["N", 0.1667, 0.1667, 0.4886], ["N", 0.3333, 0.5, 0.4886], ["N", 0.5, 0.8333, 0.4886], ["N", 0.5, 0.3333, 0.4886], ["N", 0.6667, 0.6667, 0.4886], ["N", 0.8333, 1.0, 0.4886], ["N", 0.6667, 0.1667, 0.4886], ["N", 0.8333, 0.5, 0.4886], ["N", 0.0, 0.8333, 0.4886], ["N", 1.0, 0.3333, 0.4886], ["Ga", 0.1667, 0.6667, 0.4456], ["Ga", 0.3333, 1.0, 0.4456], ["Ga", 0.1667, 0.1667, 0.4456], ["Ga", 0.3333, 0.5, 0.4456], ["Ga", 0.5, 0.8333, 0.4456], ["Ga", 0.5, 0.3333, 0.4456], ["Ga", 0.6667, 0.6667, 0.4456], ["Ga", 0.8333, 1.0, 0.4456], ["Ga", 0.6667, 0.1667, 0.4456], ["Ga", 0.8333, 0.5, 0.4456], ["Ga", 0.0, 0.8333, 0.4456], ["Ga", 1.0, 0.3333, 0.4456], ["N", 0.0, 0.5, 0.4315], ["N", 0.1667, 0.8333, 0.4315], ["N", 0.0, 0.0, 0.4315], ["N", 0.1667, 0.3333, 0.4315], ["N", 0.3333, 0.6667, 0.4315], ["N", 0.3333, 0.1667, 0.4315], ["N", 0.5, 0.5, 0.4315], ["N", 0.6667, 0.8333, 0.4315], ["N", 0.5, 0.0, 0.4315], ["N", 0.6667, 0.3333, 0.4315], ["N", 0.8333, 0.6667, 0.4315], ["N", 0.8333, 0.1667, 0.4315], ["Ga", 0.0, 0.5, 0.3885], ["Ga", 0.1667, 0.8333, 0.3885], ["Ga", 0.0, 0.0, 0.3885], ["Ga", 0.1667, 0.3333, 0.3885], ["Ga", 0.3333, 0.6667, 0.3885], ["Ga", 0.3333, 0.1667, 0.3885], ["Ga", 0.5, 0.5, 0.3885], ["Ga", 0.6667, 0.8333, 0.3885], ["Ga", 0.5, 0.0, 0.3885], ["Ga", 0.6667, 0.3333, 0.3885], ["Ga", 0.8333, 0.6667, 0.3885], ["Ga", 0.8333, 0.1667, 0.3885], ["N", 0.1667, 0.6667, 0.3744], ["N", 0.3333, 1.0, 0.3744], ["N", 0.1667, 0.1667, 0.3744], ["N", 0.3333, 0.5, 0.3744], ["N", 0.5, 0.8333, 0.3744], ["N", 0.5, 0.3333, 0.3744], ["N", 0.6667, 0.6667, 0.3744], ["N", 0.8333, 1.0, 0.3744], ["N", 0.6667, 0.1667, 0.3744], ["N", 0.8333, 0.5, 0.3744], ["N", 0.0, 0.8333, 0.3744], ["N", 1.0, 0.3333, 0.3744], ["H", 0.3333, 1.0, 0.352], ["H", 0.1667, 0.1667, 0.352], ["H", 0.3333, 0.5, 0.352], ["H", 0.5, 0.8333, 0.352], ["H", 0.6667, 0.6667, 0.352], ["H", 0.6667, 0.1667, 0.352], ["H", 0.8333, 0.5, 0.352], ["H", 0.0, 0.8333, 0.352], ["H", 1.0, 0.3333, 0.352], ["Ga", 0.0017, 0.5042, 0.0022], ["Ga", 0.1644, 0.832, 0.0005], ["Ga", 0.998, 0.9991, 0.9993], ["Ga", 0.1714, 0.337, 0.0007], ["Ga", 0.3294, 0.6705, 0.0036], ["Ga", 0.3324, 0.167, 0.9963], ["Ga", 0.4976, 0.5131, 0.9977], ["Ga", 0.6708, 0.8357, 0.0028], ["Ga", 0.5053, 0.0027, 0.9977], ["Ga", 0.6665, 0.3377, 0.9993], ["Ga", 0.831, 0.6648, 0.001], ["Ga", 0.8391, 0.1672, 0.0029], ["N", 0.1644, 0.6701, 0.0165], ["N", 0.3363, 0.0022, 0.0117], ["N", 0.1663, 0.1654, 0.0129], ["N", 0.3336, 0.5054, 0.0155], ["N", 0.5017, 0.837, 0.0144], ["N", 0.4963, 0.339, 0.0113], ["N", 0.6664, 0.6661, 0.0148], ["N", 0.8366, 0.001, 0.0161], ["N", 0.6683, 0.1695, 0.0128], ["N", 0.8329, 0.5003, 0.015], ["N", 0.9985, 0.8339, 0.0141], ["N", 0.0048, 0.3376, 0.015], ["Ga", 0.166, 0.6671, 0.0583], ["Ga", 0.3341, 0.0008, 0.0558], ["Ga", 0.1667, 0.166, 0.0562], ["Ga", 0.3339, 0.5004, 0.0576], ["Ga", 0.5004, 0.8345, 0.0572], ["Ga", 0.4987, 0.3344, 0.0554], ["Ga", 0.6661, 0.6655, 0.0573], ["Ga", 0.8345, 1.0, 0.058], ["Ga", 0.6661, 0.1669, 0.0565], ["Ga", 0.8331, 0.5, 0.0573], ["Ga", 0.9996, 0.8335, 0.0569], ["Ga", 0.0015, 0.3343, 0.0575], ["N", 0.0, 0.5, 0.0712], ["N", 0.1667, 0.8333, 0.0712], ["N", 0.0, 0.0, 0.0712], ["N", 0.1667, 0.3333, 0.0712], ["N", 0.3333, 0.6667, 0.0712], ["N", 0.3333, 0.1667, 0.0712], ["N", 0.5, 0.5, 0.0712], ["N", 0.6667, 0.8333, 0.0712], ["N", 0.5, 0.0, 0.0712], ["N", 0.6667, 0.3333, 0.0712], ["N", 0.8333, 0.6667, 0.0712], ["N", 0.8333, 0.1667, 0.0712], ["Ga", 0.0, 0.5, 0.1142], ["Ga", 0.1667, 0.8333, 0.1142], ["Ga", 0.0, 0.0, 0.1142], ["Ga", 0.1667, 0.3333, 0.1142], ["Ga", 0.3333, 0.6667, 0.1142], ["Ga", 0.3333, 0.1667, 0.1142], ["Ga", 0.5, 0.5, 0.1142], ["Ga", 0.6667, 0.8333, 0.1142], ["Ga", 0.5, 0.0, 0.1142], ["Ga", 0.6667, 0.3333, 0.1142], ["Ga", 0.8333, 0.6667, 0.1142], ["Ga", 0.8333, 0.1667, 0.1142], ["N", 0.1667, 0.6667, 0.1283], ["N", 0.3333, 1.0, 0.1283], ["N", 0.1667, 0.1667, 0.1283], ["N", 0.3333, 0.5, 0.1283], ["N", 0.5, 0.8333, 0.1283], ["N", 0.5, 0.3333, 0.1283], ["N", 0.6667, 0.6667, 0.1283], ["N", 0.8333, 1.0, 0.1283], ["N", 0.6667, 0.1667, 0.1283], ["N", 0.8333, 0.5, 0.1283], ["N", 0.0, 0.8333, 0.1283], ["N", 1.0, 0.3333, 0.1283], ["Ga", 0.1667, 0.6667, 0.1713], ["Ga", 0.3333, 1.0, 0.1713], ["Ga", 0.1667, 0.1667, 0.1713], ["Ga", 0.3333, 0.5, 0.1713], ["Ga", 0.5, 0.8333, 0.1713], ["Ga", 0.5, 0.3333, 0.1713], ["Ga", 0.6667, 0.6667, 0.1713], ["Ga", 0.8333, 1.0, 0.1713], ["Ga", 0.6667, 0.1667, 0.1713], ["Ga", 0.8333, 0.5, 0.1713], ["Ga", 0.0, 0.8333, 0.1713], ["Ga", 1.0, 0.3333, 0.1713], ["N", 0.0, 0.5, 0.1854], ["N", 0.1667, 0.8333, 0.1854], ["N", 0.0, 0.0, 0.1854], ["N", 0.1667, 0.3333, 0.1854], ["N", 0.3333, 0.6667, 0.1854], ["N", 0.3333, 0.1667, 0.1854], ["N", 0.5, 0.5, 0.1854], ["N", 0.6667, 0.8333, 0.1854], ["N", 0.5, 0.0, 0.1854], ["N", 0.6667, 0.3333, 0.1854], ["N", 0.8333, 0.6667, 0.1854], ["N", 0.8333, 0.1667, 0.1854], ["Ga", 0.0, 0.5, 0.2284], ["Ga", 0.1667, 0.8333, 0.2284], ["Ga", 0.0, 0.0, 0.2284], ["Ga", 0.1667, 0.3333, 0.2284], ["Ga", 0.3333, 0.6667, 0.2284], ["Ga", 0.3333, 0.1667, 0.2284], ["Ga", 0.5, 0.5, 0.2284], ["Ga", 0.6667, 0.8333, 0.2284], ["Ga", 0.5, 0.0, 0.2284], ["Ga", 0.6667, 0.3333, 0.2284], ["Ga", 0.8333, 0.6667, 0.2284], ["Ga", 0.8333, 0.1667, 0.2284], ["N", 0.1667, 0.6667, 0.2425], ["N", 0.3333, 1.0, 0.2425], ["N", 0.1667, 0.1667, 0.2425], ["N", 0.3333, 0.5, 0.2425], ["N", 0.5, 0.8333, 0.2425], ["N", 0.5, 0.3333, 0.2425], ["N", 0.6667, 0.6667, 0.2425], ["N", 0.8333, 1.0, 0.2425], ["N", 0.6667, 0.1667, 0.2425], ["N", 0.8333, 0.5, 0.2425], ["N", 0.0, 0.8333, 0.2425], ["N", 1.0, 0.3333, 0.2425], ["H", 0.3333, 1.0, 0.2649], ["H", 0.1667, 0.1667, 0.2649], ["H", 0.3333, 0.5, 0.2649], ["H", 0.5, 0.8333, 0.2649], ["H", 0.6667, 0.6667, 0.2649], ["H", 0.6667, 0.1667, 0.2649], ["H", 0.8333, 0.5, 0.2649], ["H", 0.0, 0.8333, 0.2649], ["H", 1.0, 0.3333, 0.2649], ["Be", 0.8839, 0.2945, 0.8938], ["Be", 0.1489, 0.529, 0.8992], ["O", 0.4323, 0.1127, 0.7061], ["O", 0.9744, 0.0216, 0.8252], ["O", 0.8255, 0.6547, 0.9598], ["O", 0.6517, 0.933, 0.8411], ["O", 0.0795, 0.8174, 0.7508], ["Be", 0.3109, 0.417, 0.8993], ["O", 0.1116, 0.4023, 0.7348], ["Ga", 0.6209, 0.6454, 0.6739], ["Ga", 0.5092, 0.1472, 0.6687], ["O", 0.2579, 0.981, 0.9048], ["Be", 0.6418, 0.8044, 0.7898], ["O", 0.0189, 0.3919, 0.9099], ["O", 0.4909, 0.4806, 0.6561], ["Be", 0.535, 0.8928, 0.8641], ["Be", 0.8347, 0.9918, 0.9496], ["O", 0.9953, 0.4841, 0.6587], ["O", 0.762, 0.2375, 0.9201], ["Be", 0.1253, 0.776, 0.8288], ["Be", 0.8644, 0.027, 0.7645], ["Be", 0.4472, 0.454, 0.8425], ["O", 0.8492, 0.6293, 0.8597], ["O", 0.1943, 0.1043, 0.8607], ["O", 0.5054, 0.1936, 0.9117], ["Be", 0.1718, 0.7531, 0.7444], ["Be", 0.8707, 0.989, 0.8922], ["O", 0.8153, 0.0343, 0.73], ["O", 0.1101, 0.7936, 0.6583], ["O", 0.3908, 0.4744, 0.8723], ["O", 0.144, 0.6565, 0.7135], ["Be", 0.2515, 0.3856, 0.8188], ["Be", 0.6189, 0.5235, 0.7434], ["Be", 0.0594, 0.1423, 0.8486], ["O", 0.492, 0.9601, 0.8009], ["Ga", 0.7954, 0.8975, 0.8372], ["O", 0.1816, 0.8214, 0.8615], ["O", 0.7155, 0.4633, 0.9126], ["Be", 0.76, 0.2433, 0.8469], ["O", 0.7286, 0.1789, 0.8158], ["Be", 0.6963, 0.364, 0.7883], ["O", 0.7846, 0.9981, 0.9177], ["Ga", 0.4426, 0.9701, 0.7262], ["O", 0.9733, 0.2081, 0.7699], ["O", 0.6645, 0.2801, 0.8641], ["Be", 0.7496, 0.5109, 0.9442], ["O", 0.97, 0.9664, 0.9582], ["Be", 0.3231, 0.5263, 0.9492], ["O", 0.8034, 0.6912, 0.6564], ["O", 0.3821, 0.1968, 0.6539], ["O", 0.9238, 0.8346, 0.7101], ["O", 0.171, 0.5377, 0.8635], ["O", 0.884, 0.161, 0.964], ["O", 0.4985, 0.7886, 0.9244], ["Be", 0.421, 0.8218, 0.9484], ["Be", 0.5286, 0.1481, 0.8782], ["O", 0.0751, 0.1793, 0.7087], ["O", 0.6916, 0.2937, 0.6582], ["O", 0.3998, 0.7406, 0.8689], ["Be", 0.6681, 0.997, 0.7233], ["Be", 0.1522, 0.6636, 0.9477], ["O", 0.5311, 0.255, 0.7889], ["O", 0.2508, 0.2666, 0.911], ["O", 0.8965, 0.2854, 0.8618], ["Be", 0.8567, 0.3231, 0.6721], ["O", 0.2941, 0.5349, 0.9152], ["O", 0.8249, 0.8486, 0.8751], ["O", 0.3327, 0.8433, 0.7534], ["O", 0.3026, 0.6809, 0.9631], ["Ga", 0.9365, 0.6541, 0.7742], ["Ga", 0.1508, 0.5577, 0.7974], ["O", 0.0034, 0.1165, 0.8827], ["Ga", 0.7037, 0.2809, 0.7328], ["O", 0.2278, 0.3654, 0.9617], ["O", 0.0088, 0.9998, 0.655], ["Be", 0.6537, 0.0128, 0.8101], ["Be", 0.4243, 0.5746, 0.7883], ["Be", 0.2536, 0.2563, 0.9442], ["O", 0.6959, 0.8544, 0.9632], ["Be", 0.5753, 0.7351, 0.9461], ["O", 0.8902, 0.1987, 0.6578], ["Ga", 0.8828, 0.2762, 0.7925], ["O", 0.244, 0.2589, 0.7561], ["O", 0.0119, 0.7777, 0.8086], ["Be", 0.0039, 0.8906, 0.74], ["Ga", 0.4388, 0.084, 0.8096], ["O", 0.4857, 0.7333, 0.7804], ["O", 0.5006, 0.9865, 0.6547], ["O", 0.3112, 0.1609, 0.9555], ["O", 0.3541, 0.3059, 0.7024], ["Ga", 0.0611, 0.963, 0.7979], ["O", 0.2363, 0.455, 0.7862], ["Be", 0.227, 0.2561, 0.7221], ["Be", 0.4952, 0.8455, 0.6713], ["O", 0.2222, 0.7156, 0.8193], ["O", 0.9676, 0.9623, 0.7643], ["Ga", 0.7005, 0.4559, 0.8732], ["Ga", 0.1468, 0.6512, 0.6741], ["O", 0.6841, 0.3648, 0.9598], ["O", 0.4852, 0.5845, 0.9599], ["O", 0.6393, 0.6299, 0.7125], ["Be", 0.892, 0.7553, 0.8803], ["Ga", 0.9717, 0.8318, 0.6726], ["Be", 0.2614, 0.0006, 0.8698], ["O", 0.1269, 0.7891, 0.9609], ["Ga", 0.7485, 0.6115, 0.8248], ["O", 0.0192, 0.5044, 0.9617], ["Be", 0.3576, 0.1071, 0.9245], ["O", 0.7899, 0.6274, 0.7497], ["O", 0.3952, 0.5503, 0.8245], ["O", 0.0793, 0.5989, 0.7641], ["O", 0.533, 0.8937, 0.7044], ["O", 0.5077, 0.979, 0.9564], ["O", 0.9971, 0.4253, 0.8158], ["O", 0.1217, 0.2985, 0.8379], ["O", 0.5511, 0.0125, 0.8845], ["O", 0.2541, 0.0576, 0.805], ["O", 0.3243, 0.7061, 0.6586], ["O", 0.5948, 0.4766, 0.8444], ["Be", 0.0447, 0.3819, 0.8467], ["Ga", 0.9478, 0.2257, 0.7267], ["Be", 0.358, 0.3274, 0.6683], ["Be", 0.4554, 0.2643, 0.7147], ["O", 0.7926, 0.5142, 0.7995], ["Be", 0.3526, 0.5785, 0.8563], ["Ga", 0.4026, 0.317, 0.7807], ["O", 0.2062, 0.3089, 0.6545], ["Ga", 0.9848, 0.8138, 0.9442], ["O", 0.6023, 0.7914, 0.6571], ["Be", 0.2982, 0.1608, 0.8349], ["Be", 0.1005, 0.5318, 0.7346], ["Ga", 0.932, 0.3268, 0.9447], ["Be", 0.6495, 0.3017, 0.9253], ["Be", 0.1569, 0.8131, 0.8984], ["O", 0.8462, 0.304, 0.7069], ["Ga", 0.0387, 0.1707, 0.6702], ["Be", 0.7912, 0.7068, 0.7226], ["O", 0.1955, 0.6924, 0.9128], ["O", 0.5077, 0.5028, 0.7702], ["O", 0.5926, 0.3636, 0.7303], ["Ga", 0.6355, 0.0324, 0.9202], ["O", 0.7195, 0.7485, 0.8108], ["O", 0.6187, 0.0913, 0.7401], ["O", 0.3466, 0.3106, 0.8203], ["Be", 0.3689, 0.6983, 0.9037], ["Be", 0.2433, 0.7052, 0.8546], ["O", 0.798, 0.3444, 0.7671], ["Be", 0.1538, 0.1541, 0.8891], ["O", 0.9952, 0.7807, 0.9058], ["Be", 0.4265, 0.835, 0.7796], ["Be", 0.1509, 0.3351, 0.7629], ["O", 0.4079, 0.1011, 0.8503], ["O", 0.734, 0.9645, 0.7867]]}, "definitions": "The barrier for holes is the channel's valence edge less the insulator's, and that for electrons is the insulator's conduction edge less the channel's. By our own rule, the glass's valence edge passes over one filled level for every 20 anions, which in oxides usually puts it 0.2 to 0.7 eV under the highest, and with nitrogen can put it further. Its conduction edge passes over up to as many empty levels that are spread over fewer than ten atoms.", "run_times": ["r²SCAN and HSE06 on the channel's crystal (4 atoms): 11 s on 16 vCPUs (Intel Xeon).", "melt, quench and vibrations of the glass with PET-MAD, 6 runs (142 atoms): 1,276 to 2,958 s each on 4 vCPUs (AMD EPYC, Intel Xeon).", "r²SCAN relaxation of the glass in the DFT code, 6 runs (142 atoms): 144 to 453 s each on 16 vCPUs (AMD EPYC).", "levels of the glass in the DFT code, once with HSE06 and twice with dielectric-dependent PBE0, 6 runs (142 atoms): 230 to 778 s each on 16 vCPUs (AMD EPYC, Intel Xeon).", "melt and quench of the insulator on the channel with PET-MAD, 10 runs (321 atoms): 664 to 4,198 s each on 16 vCPUs (AMD EPYC, Intel Xeon).", "r²SCAN relaxation of the stack in the DFT code, 10 runs (411 atoms): 294 to 459 s each on 16 vCPUs (AMD EPYC, Intel Xeon)."]}